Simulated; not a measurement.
{"formula": "Ca3Pd2Sb3", "space_group": "Cmcm", "property": "optical response and colour of a metal", "method": {"name": "r²SCAN", "program": "dft", "known_error": "In our tests on 21 metals, its reflectance near 633 nm missed the measured one by 4 percentage points in the median, but by 19 to 28 in copper, TiN and AuAl₂, and in an earlier test by 38 in VN."}, "notes": ["The spectrum is that of independent particles, without local fields or spin–orbit coupling. The free electrons' damping isn't calculated, but taken as 0.1 eV. The transitions between bands are smeared by 0.1 eV, and their lifetimes, which would smooth peaks and dips, are left out.", "A reflectance is a flat surface's at normal incidence, and the colour is that of its mirror reflection in daylight. They and ε are means over polarisations. The film is free-standing and has that mean ε, and the sunlight is AM1.5G. The sphere is far smaller than the wavelength, and a value for a range is a mean over photon energy.", "The lowest plasmon is taken as the first energy at which ε₁ rises through zero with an ε₂ under 2, or under 5 if that zero is sharp. The strongest peak of energy loss can lie far higher. Over 8 eV ε₁ often grazes zero, so the plasmon can be many eV wide, and another zero could have counted. Its energy hasn't been tested against measurement."], "values": {"unscreened_plasma_energy_of_free_electrons_eV": 2.7, "least_unscreened_plasma_energy_over_polarisations_eV": 2.13, "polarisation_of_plasmon_and_onset": "along a", "lowest_plasmon_eV": 13.26, "interband_onset_eV": null, "reflectance_percent": {"450 nm": 43, "550 nm": 44, "633 nm": 42, "650 nm": 43}, "permittivity_at_633_nm": {"ε1": 7.3, "ε2": 14}, "interband_ε2": {"0.5 eV": 11, "0.75 eV": 12, "1 eV": 14, "1.25 eV": 9.0, "1.5 eV": 11, "2 eV": 14, "3 eV": 12, "5 eV": 6.8}, "colour_CIELAB": {"L*": 72, "a*": -1, "b*": 1, "C*": 1}, "sunlight_absorbed_by_an_opaque_piece_percent": 58, "daylight_through_a_10_nm_film_percent": 31, "width_of_hyperbolic_range_eV": 0.0, "absorption_of_a_small_sphere_in_water_um2_per_um3": {"400 to 700 nm": 14, "700 to 1350 nm": 5.7}, "mean_interband_ε2_from_800_to_2500_nm": 11}, "structure": {"cell": {"a": 4.613, "b": 11.108, "c": 15.327}, "sites": [["Ca", "4c", 0, 0.1363, 0.25], ["Ca", "8f", 0, 0.4122, 0.1097], ["Pd", "8f", 0, 0.2956, 0.5994], ["Sb", "4c", 0, 0.8394, 0.25], ["Sb", "8f", 0, 0.1208, 0.0375]], "relaxed_in": "r²SCAN", "starting_structure": "a calculated one from the Alexandria database"}, "ground_state": {"method": "r²SCAN", "program": "dft", "energy_above_hull_meV_per_atom": 15, "magnetic_order": "none"}, "notes_on_the_results": {"notes": ["The free electrons' plasma energy is 2.70 eV (3.3 along a, 2.6 along b and 2.1 along c). The plasmon is given for light polarised along a, where the crystal conducts best. That polarisation's ε₁ first rises through zero at 0.92 eV, but with an ε₂ of 8.8 that is too damped to count as a plasmon. The lowest zero that is sharp, or has little loss, is the plasmon at 13.26 eV.", "Up to 8 eV, the mean ε₂ of the transitions between bands has local peaks of 14 at 1.0 eV, 15 at 1.8 eV and 14 at 2.8 eV. For light polarised along a, the ε₂ of the transitions between bands is already over 1 at 0.3 eV, the lowest energy that is looked at, so no onset is given. A clear window, in which it stays under 1 just above the plasmon, is looked for only where the plasmon lies under 5 eV.", "At 633 nm, by axis, ε is 6.9 + 8.6i along a, 5.2 + 18i along b and 9.8 + 17i along c. Depending on the polarisation, it reflects 33% along a, 48% along b and 45% along c, a contrast of 15 points.", "The absorption of a small sphere of it in water has no strong, clear peak between 0.5 and 5 eV, but rises to 63 μm² per μm³ by 5 eV. The sphere's plasmon needs ε₁ near −3.5 and a small ε₂.", "From 4.49 eV to 5.28 eV, ε₁ is negative for one polarisation and positive for another, and that is the widest of several such stretches. But to count as hyperbolic it has to be larger in size than ε₂ in both, and no such range is 0.05 eV wide. Within that stretch it comes nearest at 5.10 eV, where ε is 0.36 + 7.1i along a, −0.31 + 6.0i along b and 0.04 + 7.1i along c."]}, "run_times": {"this_property": ["r²SCAN single point with independent-particle optics (16 atoms, 160 k-points, 40-point k-mesh for the optics, 271 bands, k·p interpolation between the k-points): 93 s on 16 vCPUs (AMD EPYC)."]}}